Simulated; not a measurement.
{"series": "GaN with n La on cation sites, in a cell of 48 formula units, as a film at -1% strain", "what_changes": "the number n", "about": "These values are gathered from the members' own records, and the series may have further members that aren't given here. A pair of members is compared in the methods that have both. The methods disagree on it if two put it in opposite orders, each by more than any stated margin, and it's otherwise too close to tell if one is within that margin. Signs are counted likewise. A percentage is null where the mean size is within the margin. Agreement between methods doesn't show that they're right.", "quantities": [{"quantity": "the wurtzite phase's gap, in eV", "methods_and_checks": ["DFT, from structures that the learned potential PET-MAD proposed. Each semilocal functional has its own relaxations, and any other method is a single point on those of r²SCAN+rVV10. A film is a bulk cell, strained from its own composition's stress-free wurtzite phase. The gap counts a defect's level. The nearest checks against measurements follow. The HSE06 gap, against AlScN, AlBN, AlYN and ZnMgO films: 12% off on 13 values (mark 10%); the changes are 39% off; 7 of 8 go the right way. This missed our marks."], "members": [{"member": "n = 0 (Ga48N48)", "r²SCAN+rVV10": 2.41, "r²SCAN": 2.41, "PBEsol": 1.93, "LDA": 2.16, "HSE06": 3.32, "G₀W₀@r²SCAN": 3.67}, {"member": "n = 4 (Ga44La4N48)", "r²SCAN+rVV10": 1.91, "r²SCAN": 1.92, "PBEsol": 1.46, "LDA": 1.64, "HSE06": 2.84}, {"member": "n = 8 (Ga40La8N48)", "r²SCAN+rVV10": 1.66, "r²SCAN": 1.67, "PBEsol": 1.24, "LDA": 1.38, "HSE06": 2.54}, {"member": "n = 16 (Ga32La16N48)", "r²SCAN+rVV10": 1.53, "r²SCAN": 1.54, "PBEsol": 1.14, "LDA": 1.23, "HSE06": 2.31}], "agreement": {"margin": 0.03, "all methods": {"on_each_member's_sign": {"agree": 4, "disagree": 0}, "on_each_pair's_order": {"agree": 6, "disagree": 0}}, "r²SCAN against r²SCAN+rVV10": {"on_each_member's_sign": {"agree": 4, "disagree": 0}, "on_each_pair's_order": {"agree": 6, "disagree": 0}, "mean_difference": 0.0075, "mean_absolute_difference_as_percent_of_the_mean_size": 0.4, "mean_absolute_difference_in_changes_between_members_as_percent_of_their_mean_size": 1.0}, "PBEsol against r²SCAN+rVV10": {"on_each_member's_sign": {"agree": 4, "disagree": 0}, "on_each_pair's_order": {"agree": 6, "disagree": 0}, "mean_difference": -0.435, "mean_absolute_difference_as_percent_of_the_mean_size": 23.2, "mean_absolute_difference_in_changes_between_members_as_percent_of_their_mean_size": 10.4}, "LDA against r²SCAN+rVV10": {"on_each_member's_sign": {"agree": 4, "disagree": 0}, "on_each_pair's_order": {"agree": 6, "disagree": 0}, "mean_difference": -0.275, "mean_absolute_difference_as_percent_of_the_mean_size": 14.6, "mean_absolute_difference_in_changes_between_members_as_percent_of_their_mean_size": 5.5}, "HSE06 against r²SCAN+rVV10": {"on_each_member's_sign": {"agree": 4, "disagree": 0}, "on_each_pair's_order": {"agree": 6, "disagree": 0}, "mean_difference": 0.875, "mean_absolute_difference_as_percent_of_the_mean_size": 46.6, "mean_absolute_difference_in_changes_between_members_as_percent_of_their_mean_size": 16.6}}}, {"quantity": "the barrier to uniform reversal by the layered hexagonal structure, in meV per formula unit", "methods_and_checks": ["DFT, from structures that the learned potential PET-MAD proposed. Each semilocal functional has its own relaxations, and any other method is a single point on those of r²SCAN+rVV10. A film is a bulk cell, strained from its own composition's stress-free wurtzite phase. A barrier is its top over the starting state, so it leaves out the larger climb from any lower structure on the way. Barriers have no measured values. The nearest checks against measurements follow, for r²SCAN+rVV10. The steepest slope of a uniform reversal's energy against its polarisation, in stress-free cells, against alloy films' coercive fields: 4.0 times as large on 9 values (mark 50%). This missed our marks. In clamped AlScN it's 6 times. Films switch by nuclei and moving walls. That slope's relative changes, against those of coercive fields: the changes are 39% off; 12 of 14 go the right way. This met our marks."], "members": [{"member": "n = 0 (Ga48N48)", "r²SCAN+rVV10": 642.7, "r²SCAN": 628.0, "PBEsol": 612.7, "LDA": 645.7, "HSE06": 636.0, "RPA@r²SCAN": 656.4}, {"member": "n = 4 (Ga44La4N48)", "r²SCAN+rVV10": 536.1, "r²SCAN": 515.1, "PBEsol": 508.0, "LDA": 536.1, "HSE06": 523.3}, {"member": "n = 8 (Ga40La8N48)", "r²SCAN+rVV10": 467.2, "r²SCAN": 448.8, "PBEsol": 442.9, "LDA": 467.1, "HSE06": 458.4}, {"member": "n = 16 (Ga32La16N48)", "note": "No value, as the reversed state had 1 of its 24 columns turn back."}], "agreement": {"margin": 2.0, "all methods": {"on_each_member's_sign": {"agree": 3, "disagree": 0}, "on_each_pair's_order": {"agree": 3, "disagree": 0}}, "r²SCAN against r²SCAN+rVV10": {"on_each_member's_sign": {"agree": 3, "disagree": 0}, "on_each_pair's_order": {"agree": 3, "disagree": 0}, "mean_difference": -18.0, "mean_absolute_difference_as_percent_of_the_mean_size": 3.3, "mean_absolute_difference_in_changes_between_members_as_percent_of_their_mean_size": 3.6}, "PBEsol against r²SCAN+rVV10": {"on_each_member's_sign": {"agree": 3, "disagree": 0}, "on_each_pair's_order": {"agree": 3, "disagree": 0}, "mean_difference": -27.5, "mean_absolute_difference_as_percent_of_the_mean_size": 5.0, "mean_absolute_difference_in_changes_between_members_as_percent_of_their_mean_size": 3.2}, "LDA against r²SCAN+rVV10": {"on_each_member's_sign": {"agree": 3, "disagree": 0}, "on_each_pair's_order": {"agree": 3, "disagree": 0}, "mean_difference": 0.967, "mean_absolute_difference_as_percent_of_the_mean_size": 0.2, "mean_absolute_difference_in_changes_between_members_as_percent_of_their_mean_size": 1.8}, "HSE06 against r²SCAN+rVV10": {"on_each_member's_sign": {"agree": 3, "disagree": 0}, "on_each_pair's_order": {"agree": 3, "disagree": 0}, "mean_difference": -9.43, "mean_absolute_difference_as_percent_of_the_mean_size": 1.7, "mean_absolute_difference_in_changes_between_members_as_percent_of_their_mean_size": 3.5}}}, {"quantity": "the barrier on the lowest free path found, in meV per formula unit", "methods_and_checks": ["DFT, from structures that the learned potential PET-MAD proposed. Each semilocal functional has its own relaxations, and any other method is a single point on those of r²SCAN+rVV10. A film is a bulk cell, strained from its own composition's stress-free wurtzite phase. A barrier is its top over the starting state, so it leaves out the larger climb from any lower structure on the way. On a free path the rows of atoms needn't reverse in step, so its barrier depends on the cell's size. The main method is r²SCAN+rVV10. The other methods have only the saddle that is highest in the main one. Barriers have no measured values. The nearest checks against measurements follow, for r²SCAN+rVV10. The steepest slope of a uniform reversal's energy against its polarisation, in stress-free cells, against alloy films' coercive fields: 4.0 times as large on 9 values (mark 50%). This missed our marks. In clamped AlScN it's 6 times. Films switch by nuclei and moving walls. That slope's relative changes, against those of coercive fields: the changes are 39% off; 12 of 14 go the right way. This met our marks."], "members": [{"member": "n = 0 (Ga48N48)", "r²SCAN+rVV10": 134.7, "r²SCAN": 127.6, "PBEsol": 126.5, "LDA": 135.4, "HSE06": 125.4}, {"member": "n = 4 (Ga44La4N48)", "r²SCAN+rVV10": 88.3, "r²SCAN": 81.6, "PBEsol": 82.7, "LDA": 89.1, "HSE06": 79.1}, {"member": "n = 8 (Ga40La8N48)", "r²SCAN+rVV10": 78.5, "r²SCAN": 71.7, "PBEsol": 73.5, "LDA": 79.0, "HSE06": 70.0}, {"member": "n = 16 (Ga32La16N48)", "note": "No value, for a reason that its own record gives."}], "agreement": {"margin": 2.0, "all methods": {"on_each_member's_sign": {"agree": 3, "disagree": 0}, "on_each_pair's_order": {"agree": 3, "disagree": 0}}, "r²SCAN against r²SCAN+rVV10": {"on_each_member's_sign": {"agree": 3, "disagree": 0}, "on_each_pair's_order": {"agree": 3, "disagree": 0}, "mean_difference": -6.87, "mean_absolute_difference_as_percent_of_the_mean_size": 6.8, "mean_absolute_difference_in_changes_between_members_as_percent_of_their_mean_size": 0.7}, "PBEsol against r²SCAN+rVV10": {"on_each_member's_sign": {"agree": 3, "disagree": 0}, "on_each_pair's_order": {"agree": 3, "disagree": 0}, "mean_difference": -6.27, "mean_absolute_difference_as_percent_of_the_mean_size": 6.2, "mean_absolute_difference_in_changes_between_members_as_percent_of_their_mean_size": 5.7}, "LDA against r²SCAN+rVV10": {"on_each_member's_sign": {"agree": 3, "disagree": 0}, "on_each_pair's_order": {"agree": 3, "disagree": 0}, "mean_difference": 0.667, "mean_absolute_difference_as_percent_of_the_mean_size": 0.7, "mean_absolute_difference_in_changes_between_members_as_percent_of_their_mean_size": 0.5}, "HSE06 against r²SCAN+rVV10": {"on_each_member's_sign": {"agree": 3, "disagree": 0}, "on_each_pair's_order": {"agree": 3, "disagree": 0}, "mean_difference": -9.0, "mean_absolute_difference_as_percent_of_the_mean_size": 9.0, "mean_absolute_difference_in_changes_between_members_as_percent_of_their_mean_size": 1.4}}}, {"quantity": "the polarisation that reverses by the layered hexagonal structure, in μC/cm²", "methods_and_checks": ["DFT, from structures that the learned potential PET-MAD proposed. Each semilocal functional has its own relaxations, and any other method is a single point on those of r²SCAN+rVV10. A film is a bulk cell, strained from its own composition's stress-free wurtzite phase. The nearest checks against measurements follow, for r²SCAN+rVV10. The polarisation, against the remanent one of AlScN, AlBN, AlYN, AlGdN, GaScN and ZnMgO films: 7% off on 15 values (mark 10%); the changes are 37% off; 6 of 6 go the right way. This met our marks."], "members": [{"member": "n = 0 (Ga48N48)", "r²SCAN+rVV10": 138.2, "r²SCAN": 137.6, "PBEsol": 137.6, "LDA": 140.8}, {"member": "n = 4 (Ga44La4N48)", "r²SCAN+rVV10": 130.7, "r²SCAN": 129.9, "PBEsol": 130.2, "LDA": 133.0}, {"member": "n = 8 (Ga40La8N48)", "r²SCAN+rVV10": 124.6, "r²SCAN": 123.7, "PBEsol": 124.1, "LDA": 126.7}, {"member": "n = 16 (Ga32La16N48)", "note": "No value, as the reversed state had 1 of its 24 columns turn back."}], "agreement": {"margin": 0.3, "all methods": {"on_each_member's_sign": {"agree": 3, "disagree": 0}, "on_each_pair's_order": {"agree": 3, "disagree": 0}}, "r²SCAN against r²SCAN+rVV10": {"on_each_member's_sign": {"agree": 3, "disagree": 0}, "on_each_pair's_order": {"agree": 3, "disagree": 0}, "mean_difference": -0.767, "mean_absolute_difference_as_percent_of_the_mean_size": 0.6, "mean_absolute_difference_in_changes_between_members_as_percent_of_their_mean_size": 2.2}, "PBEsol against r²SCAN+rVV10": {"on_each_member's_sign": {"agree": 3, "disagree": 0}, "on_each_pair's_order": {"agree": 3, "disagree": 0}, "mean_difference": -0.533, "mean_absolute_difference_as_percent_of_the_mean_size": 0.4, "mean_absolute_difference_in_changes_between_members_as_percent_of_their_mean_size": 0.7}, "LDA against r²SCAN+rVV10": {"on_each_member's_sign": {"agree": 3, "disagree": 0}, "on_each_pair's_order": {"agree": 3, "disagree": 0}, "mean_difference": 2.33, "mean_absolute_difference_as_percent_of_the_mean_size": 1.8, "mean_absolute_difference_in_changes_between_members_as_percent_of_their_mean_size": 3.7}}}]}